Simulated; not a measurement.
{"formula": "Cu4Zn", "space_group": "C2/m", "property": "electric field gradients and quadrupole couplings", "method": {"name": "r²SCAN", "program": "dft", "known_error": "In our tests on 74 crystals, 83 quadrupole couplings of various elements lay typically 10% from the measured ones, and within 25% four times in five, though small ones can be far off."}, "notes": ["The gradients are for atoms at rest. Vzz is the tensor's principal value of largest size. A coupling is the size of eQVzz/h, for the isotope's tabulated quadrupole moment Q (Stone, IAEA, INDC(NDS)-0833, 2021). A site's number counts its element's sites in the structure's order.", "The remaining notes are on the crystal's structure and ground state.", "Another structure of this formula, one from Alexandria in space group I4/m, lies 10 meV per atom below the crystal."], "caution": "Some of these results are doubtful; see the notes after them.", "structure": {"cell": {"a": 8.469, "b": 2.582, "c": 6.259, "beta": 120.18}, "sites": [["Cu", "4i", 0.1981, 0, 0.7973], ["Cu", "4i", 0.3988, 0, 0.5967], ["Zn", "2a", 0, 0, 0]], "relaxed_in": "r²SCAN", "starting_structure": "a calculated one from the Alexandria database"}, "values": {"sites": {"Cu1": {"Vzz_1e21_V_per_m2": 0.96, "asymmetry": 0.02, "Vzz_axis": "at 88° to its shortest bond (to Cu)", "isotope": "63Cu", "quadrupole_coupling_size_MHz": 5.11, "highest_NQR_line_MHz": 2.56}, "Cu2": {"Vzz_1e21_V_per_m2": 0.91, "asymmetry": 0.64, "Vzz_axis": "at 31° to its shortest bond (to Cu)", "isotope": "63Cu", "quadrupole_coupling_size_MHz": 4.82, "highest_NQR_line_MHz": 2.57}, "Zn": {"Vzz_1e21_V_per_m2": 1.33, "asymmetry": 0.1, "isotope": "67Zn", "quadrupole_coupling_size_MHz": 3.92, "highest_NQR_line_MHz": 1.17}}}, "ground_state": {"method": "r²SCAN", "program": "dft", "energy_above_hull_meV_per_atom": 14, "magnetic_order": "none"}, "notes_on_the_results": {"notes": ["By Löwdin's projections, Cu1's d orbitals hold 9.81 electrons, and dxy + dx²−y² − (dxz + dyz)/2 − dz² is 0.00, with z along the axis of Vzz; Cu2's d orbitals hold 9.81 electrons, and dxy + dx²−y² − (dxz + dyz)/2 − dz² is 0.00, with z along the axis of Vzz. These counts move charge from anions to cations, so they compare only between sites with like neighbours, and to about 0.03 electron. A positive imbalance makes Vzz more positive, but uneven p orbitals, which aren't counted, often outweigh it.", "At Zn, a coarser mesh of k-points may change the gradient by up to a quarter, or by 0.04 × 10²¹ V/m² where it is small."]}, "run_times": {"this_property": ["r²SCAN single point with electric field gradients, 2 runs (5 atoms): 15 s (3,267 k-points) and 23 s (6,468 k-points) on 16 vCPUs (AMD EPYC).", "r²SCAN single point (5 atoms, 1,600 k-points): 50 s on 4 vCPUs (Intel Xeon).", "Together these used 13 vCPU-minutes."]}}